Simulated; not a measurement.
{"formula": "Y2Mo4O15", "space_group": "P2_1/c", "property": "point defect", "of": {"defect": "interstitial H"}, "method": {"name": "DD-RSH-CAM supercell at one k-point, with the atoms held where r²SCAN left them after a search in PBEsol, and corrected for its size", "program": "VASP 6.6.1, with our DFT code for the band gap and the permittivities, and pydefect 0.10.1 for the correction"}, "notes": ["Charges from +1 to −1 were calculated, in a supercell of 84 atoms whose images lie 11.0 Å apart. There, at one mean-value k-point, away from Γ, VASP relaxed eleven defect structures with PBEsol, and then, with r²SCAN, the best at each charge that the defect held. A relaxation stops, often at its first step in the second functional, once it is predicted to gain under 4 meV more in the first or 8 meV in the second, and that gain is counted. One that runs out of steps may have up to 50 meV left. The size correction (after Kumagai and Oba) uses a static permittivity of 8.0 to 9.1 by axis.", "VASP then ran DD-RSH-CAM on four of the defect's structures and on the perfect cell, with the atoms held. Those are the states that were stable in r²SCAN or might become so, and the hybrid hasn't tested any other charge. The valence-band top is the perfect cell's highest level, moved by r²SCAN's step from its k-point to the true top, and the gap of 6.6 eV is DD-RSH-CAM's by our DFT code. DD-RSH-CAM's share of exact exchange falls from 100% at short range to 29% at long range, which is the inverse of the crystal's electronic permittivity, and is half way between at 0.4 Å. Where a band edge is made of d levels whose shell isn't full, DD-RSH-CAM's gap can be far too wide: by 1 to 3 eV in the monoxides from MnO to NiO (Liu et al., 2020, J. Phys.: Condens. Matter 32, 015502). In our tests it is 0.7 eV too wide in TiO₂, whose shell is empty, and in LiCoO₂, whose cobalt has no moment, it is 6.5 eV where HSE06 gives 4.2.", "Only its likeliest places were calculated, so a lower one may have been missed. Only the nearest neighbours are listed, so longer bonds may be left out.", "The remaining notes are on the crystal's structure and ground state.", "In a wide-gap oxide of Ti, V, Nb, Ta, Mo or W, the gap in r²SCAN is typically 0 to 15% below the measured edge of absorption, by our tests."], "caution": "Some of these results are doubtful; see the notes after them.", "values": {"host_band_gap_eV": 6.62, "stable_charges": [1, 0], "further_charges_may_be_stable": true, "transition_levels": [{"charges": "+1/0", "above_valence_band_eV": 4.37, "below_conduction_band_eV": 2.26}]}, "structure": {"cell": {"a": 6.818, "b": 9.605, "c": 10.587, "beta": 105.27}, "sites": [["Y", "4e", 0.2892, 0.0231, 0.7246], ["Mo", "4e", 0.1196, 0.0962, 0.1551], ["Mo", "4e", 0.4195, 0.7435, 0.9893], ["O", "2a", 0, 0, 0], ["O", "4e", 0.0523, 0.0292, 0.2914], ["O", "4e", 0.1108, 0.2227, 0.6461], ["O", "4e", 0.2557, 0.6352, 0.3843], ["O", "4e", 0.2814, 0.6529, 0.0821], ["O", "4e", 0.3767, 0.0567, 0.1812], ["O", "4e", 0.3802, 0.168, 0.9006], ["O", "4e", 0.4791, 0.1266, 0.6039]], "relaxed_in": "r²SCAN", "starting_structure": "a measured one from the Crystallography Open Database"}, "ground_state": {"method": "r²SCAN", "program": "our DFT code", "energy_above_hull_meV_per_atom": 0, "magnetic_order": "none"}, "notes_on_the_results": {"notes": ["As the Fermi level rises through the gap, the defect's charge goes from +1 to 0. (+1/0) lies 4.37 eV above the valence-band top and 2.26 eV below the conduction-band bottom. No negative state was found to be stable in the gap (but no starting structure put a second electron into the first one's distortion).", "Counting from the valence-band top, the study from r²SCAN's energies, in HSE06's gap of 4.8 eV, has (+1/0) at 2.94 eV. That puts (+1/0) 1.86 eV below HSE06's conduction-band bottom. That study's energy at a charge of 0 isn't plain r²SCAN's, whose self-interaction tends to spread a carrier. The trapped electron's energy is taken from its orbital, as calculated in the same structure without that carrier.", "At a charge of +1, it has 1 O at 1.03 Å. At a charge of 0, with one unpaired electron and 88% of the atoms' spin on one Mo, it has 1 O at 0.98 Å.", "At a charge of 0, DD-RSH-CAM leaves a force of 1.4 eV/Å, net of any in the perfect cell, on an atom, so that state might gain up to some tenths of an eV by relaxing. With self-interaction taken out, the study in r²SCAN traps an electron 1.86 eV from the conduction-band bottom, at a charge of 0. Methods can differ by half an eV or more on such a carrier, even on one structure."], "on_the_method": {"known_error": "This sort of defect wasn't checked systematically, but donors' levels deeper than 0.1 eV were 0.4 eV from measured ones on average, and anion vacancies' 0.2 eV."}}, "run_times": {"this_property": ["Our DFT code, r²SCAN DFPT permittivity and Born charges with their ground state (42 atoms, 20 k-points, further k-points of its own for the field's response): 27 s on 16 vCPUs (AMD EPYC).", "Our DFT code, RPA@r²SCAN dielectric matrix at one q-point with its ground state (42 atoms, 2 k-points, 2,790 empty bands, 100 eV screening cutoff): 2.3 min on 16 vCPUs (AMD EPYC).", "Our DFT code, DD-RSH-CAM single point (42 atoms, 12 k-points): 2.8 min on 32 vCPUs (AMD EPYC).", "Our DFT code, DD-RSH-CAM's screened stand-in single point with band energies (42 atoms, 12 k-points, bands at 2 k-points): 5.1 min on 32 vCPUs (Intel Xeon).", "Our DFT code, r²SCAN single point (42 atoms, 20 k-points): 65 s on 4 vCPUs (Intel Xeon Platinum 8259CL).", "Our DFT code, HSE06 single point with band energies (42 atoms, 12 k-points, bands at 2 k-points): 2.4 min on 32 vCPUs (AMD EPYC).", "Our DFT code, r²SCAN single point with band energies (42 atoms, 36 k-points, bands at 4 k-points): 15 s on 16 vCPUs (AMD EPYC).", "Our DFT code, r²SCAN DFPT Γ-point phonons, permittivity and Born charges with their ground state (42 atoms, 20 k-points, further k-points of its own for the field's response): 2.8 min on 16 vCPUs (AMD EPYC).", "pydefect, finite-size charge corrections, 21 runs: 2 to 3 s each on 4 vCPUs, summing to 57 s.", "Its runs, timed or not, include those on the perfect crystal, and the semilocal search for the defect's structures."]}}